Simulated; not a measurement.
{"material": "amorphous SiO₂/largely crystalline HfO₂ with an oxide layer of 50% Ba and 50% Li", "family": "dipole layers between amorphous silica and largely crystalline hafnia", "design": {"dopant": "Li", "codopant": "Ba", "share": 50}, "added_cations_1e14_per_cm2": {"Ba": 3.63, "Li": 3.63}, "method": "Learned potentials made this structure. NEP89 quenched the two films, and PET-MAD relaxed them, and then, with every mass set to 25 u, melted the middle of the stack at 5000 K, held it at 3200 K for 4.5 ps, cooled it to 1400 K in 9 ps and then to 100 K, and relaxed it. r²SCAN at 500 eV (PAW, Γ point, dipole correction) then relaxed it for up to 12 steps, towards 0.12 eV/Å. Atoms tagged 0 stayed where the potentials put them, and those tagged 2 moved as one body. The undoped stacks' and crystalline oxides' values were calculated beforehand in the DFT code, with the same PAW files. A threshold shift is the vacuum step of a blank, which is the same stack with a layer of HfO₂, less this stack's.", "check_against_measurements": "This method missed its check: for six elements, differences between mean shifts were 0.32 V off, where 0.25 was allowed and predicting no change gives 0.44. That supports a large change's direction, and not its size. The other quantities are unchecked. No measured shift was compared for Ba. No measured shift was compared for Li.", "limits": "There is no silicon channel, gate metal or fixed charge, and the layer was put at the interface by hand. The potentials have no explicit long-range electrostatics. PET-MAD's energies favour large dipoles more than r²SCAN's do, so it probably exaggerates differences between layers. The slab's free faces can set its gap. The melt's height is fixed by an assumed volume for each oxide, which the added thickness mostly repeats.", "note": "This is one small glass. Its step scatters from glass to glass by 0.6 to 1.2 V, depending on the layer, so only the mean of many is a prediction. A state's shares are as the DFT code divides it among the atoms, and another division would give other shares.", "zero_of_the_shifts": "The blank only adds HfO₂ to HfO₂, which should shift nothing, yet its vacuum step lies 0.26 ± 0.05 V from that of the stack with no layer, for an unknown cause. So the zero of these shifts is unsure by about that much, and those from the blank were mostly more negative than the measured ones.", "threshold_shift_of_all_cells_V": {"mean": -1.158, "standard_error": 0.077, "cells": 126, "mean_from_the_stack_with_no_layer": -0.893}, "r2SCAN": {"vacuum_step_hafnia_less_silica_eV": -0.4, "slab_gap_eV": 4.284, "highest_filled_state_shares": {"O": 0.96, "Si": 0.0, "Hf": 0.04, "Li": 0.0, "Ba": 0.0}, "lowest_empty_state_shares": {"O": 0.55, "Si": 0.14, "Hf": 0.27, "Li": 0.02, "Ba": 0.03}, "threshold_shift_V": -0.829, "largest_force_left_eV_per_angstrom": 0.137, "dopants": {"Ba": {"effective_coordination_number": 4.96, "oxygen_bond_angstrom": 2.696, "share_of_its_oxygens_on_Si": 0.67, "share_of_its_oxygens_on_Hf": 0.61}, "Li": {"effective_coordination_number": 3.13, "oxygen_bond_angstrom": 1.975, "share_of_its_oxygens_on_Si": 0.54, "share_of_its_oxygens_on_Hf": 0.62}}, "Si_O_Si_bridges": 42, "oxygens_on_one_Si": 12, "O_O_bonds": 0}, "structure_from_the_learned_potentials": {"cell_angstrom": [10.5, 10.5, 29.0], "elements": "O Si O O Si Si O O O O O Si O Si O Si O O Si O O O O Si Si O Si O Si O Si O O O Si Si O O Si O O O Si O Si O Si Si Si O O O Si Si O O O Si O O O O O O O Si O O O O O O O O O Hf Hf O O O O O O O O Hf O O O O O O O Hf O O O O O O Hf Hf O O O O Hf O Hf Hf O O O Hf Hf O O O O Hf O O O Hf O Hf O O O Hf Hf Hf O Hf O Hf O Hf Hf Hf Hf O O Hf O O Li Li O O O Ba Li Ba O Ba Li Ba", "tags": "10000011001001100010110110111100101010111001000100110000111000100000101021221112222212211222121221111221111112211112122111212222222222111122111111111111111111", "positions_angstrom": [[8.569, 9.447, 9.858], [5.124, 1.172, 6.444], [5.323, 3.706, 8.782], [8.865, 1.651, 6.147], [7.66, 2.62, 6.666], [10.136, 1.412, 7.117], [5.213, 1.205, 12.848], [4.515, 0.077, 10.606], [8.237, 4.099, 6.413], [4.528, 6.225, 8.788], [8.29, 5.512, 15.758], [8.641, 9.618, 8.274], [7.549, 8.554, 5.422], [4.583, 2.743, 13.242], [5.738, 3.82, 13.028], [0.167, 6.698, 8.808], [8.772, 8.165, 7.572], [3.753, 8.69, 9.249], [3.139, 10.123, 9.669], [9.89, 0.076, 7.995], [1.306, 2.588, 10.404], [3.651, 8.597, 15.289], [0.75, 8.021, 8.012], [8.136, 7.017, 15.229], [1.181, 9.903, 12.253], [2.434, 0.303, 8.307], [8.839, 10.488, 11.062], [9.689, 7.546, 14.823], [2.267, 3.668, 11.208], [3.288, 4.338, 10.155], [5.025, 7.752, 8.832], [9.002, 6.321, 5.603], [6.212, 2.006, 10.524], [10.246, 2.674, 8.145], [5.804, 0.743, 11.424], [6.013, 2.256, 8.979], [7.304, 0.066, 11.753], [3.163, 4.462, 7.384], [10.263, 2.666, 9.831], [1.248, 4.8, 11.798], [1.372, 0.699, 13.173], [3.552, 1.296, 6.063], [1.809, 5.321, 7.082], [10.018, 9.779, 11.98], [9.44, 5.14, 6.632], [1.423, 5.681, 8.635], [2.34, 0.419, 6.698], [10.248, 5.307, 11.319], [8.935, 7.883, 5.963], [7.305, 10.165, 7.549], [1.976, 9.986, 10.81], [5.924, 3.24, 17.397], [4.047, 4.688, 8.776], [1.264, 8.144, 6.462], [5.156, 1.198, 8.082], [0.493, 4.634, 6.362], [5.988, 7.868, 10.096], [3.03, 7.897, 13.897], [9.398, 1.422, 10.508], [9.471, 5.82, 8.109], [0.996, 1.225, 6.292], [10.416, 8.448, 5.559], [9.305, 5.753, 12.501], [2.024, 6.709, 6.216], [6.22, 2.295, 5.954], [6.49, 9.203, 6.501], [7.465, 2.416, 8.27], [5.609, 8.139, 7.356], [10.383, 6.716, 10.395], [2.268, 9.375, 6.175], [3.196, 2.994, 12.367], [5.518, 10.246, 5.766], [4.272, 5.095, 23.528], [10.143, 2.973, 14.605], [6.756, 10.344, 21.76], [8.231, 3.344, 23.147], [9.556, 6.697, 19.375], [5.583, 1.746, 19.921], [0.256, 3.022, 17.715], [1.506, 3.341, 21.762], [4.274, 8.593, 23.525], [6.754, 3.345, 21.765], [9.479, 3.353, 21.56], [4.274, 1.594, 23.525], [3.413, 4.64, 16.61], [5.642, 5.095, 22.055], [4.232, 10.346, 21.568], [4.322, 2.501, 14.814], [9.659, 4.073, 10.385], [1.507, 6.841, 21.764], [1.832, 1.589, 23.575], [9.526, 1.596, 23.514], [4.659, 0.592, 17.147], [0.393, 5.091, 22.047], [8.21, 2.102, 19.288], [7.086, 8.595, 23.576], [1.831, 5.089, 23.577], [2.033, 1.476, 16.269], [5.432, 6.961, 17.187], [0.259, 1.598, 19.936], [6.582, 3.427, 19.218], [0.396, 8.59, 22.044], [4.228, 6.846, 21.569], [5.712, 5.194, 19.836], [7.911, 7.752, 19.305], [4.209, 7.871, 12.822], [4.041, 2.69, 16.794], [1.273, 9.198, 16.45], [4.929, 0.061, 19.041], [0.397, 1.59, 22.044], [7.087, 1.593, 23.575], [5.21, 8.592, 19.822], [1.655, 8.585, 13.127], [8.623, 0.129, 19.489], [0.552, 1.345, 14.868], [1.832, 8.592, 23.575], [3.095, 2.492, 18.582], [6.756, 6.844, 21.765], [1.509, 10.342, 21.759], [1.526, 1.47, 18.297], [2.618, 10.2, 18.763], [2.75, 7.107, 18.225], [9.525, 5.096, 23.521], [9.83, 3.428, 19.383], [9.527, 8.593, 23.516], [8.232, 6.842, 23.148], [4.227, 3.349, 21.57], [9.479, 6.845, 21.56], [7.085, 5.094, 23.578], [2.977, 3.34, 23.154], [8.233, 10.342, 23.145], [5.644, 1.593, 22.053], [9.482, 10.345, 21.56], [2.979, 10.34, 23.151], [0.301, 8.304, 19.97], [3.627, 6.577, 16.501], [7.868, 8.216, 16.365], [6.124, 7.043, 19.028], [2.978, 6.84, 23.154], [5.645, 8.594, 22.053], [9.754, 9.01, 16.304], [9.518, 0.174, 15.246], [0.328, 5.135, 19.921], [1.452, 8.608, 18.341], [10.359, 7.278, 17.644], [9.941, 10.15, 18.116], [2.995, 10.154, 16.269], [9.998, 7.51, 13.003], [8.302, 4.775, 19.04], [2.576, 6.506, 14.648], [6.917, 10.256, 18.686], [0.442, 5.149, 15.637], [4.611, 8.523, 11.215], [6.532, 6.079, 11.944], [7.058, 7.293, 14.076], [5.999, 9.491, 15.008], [2.927, 6.445, 20.149], [7.524, 3.337, 15.015]]}, "structure_after_r2SCAN": {"cell_angstrom": [10.5, 10.5, 29.0], "elements": "O Si O O Si Si O O O O O Si O Si O Si O O Si O O O O Si Si O Si O Si O Si O O O Si Si O O Si O O O Si O Si O Si Si Si O O O Si Si O O O Si O O O O O O O Si O O O O O O O O O Hf Hf O O O O O O O O Hf O O O O O O O Hf O O O O O O Hf Hf O O O O Hf O Hf Hf O O O Hf Hf O O O O Hf O O O Hf O Hf O O O Hf Hf Hf O Hf O Hf O Hf Hf Hf Hf O O Hf O O Li Li O O O Ba Li Ba O Ba Li Ba", "tags": "10000011001001100010110110111100101010111001000100110000111000100000101021221112222212211222121221111221111112211112122111212222222222111122111111111111111111", "positions_angstrom": [[8.465, 9.489, 9.838], [5.124, 1.172, 6.444], [5.323, 3.706, 8.782], [8.865, 1.651, 6.147], [7.66, 2.62, 6.666], [10.136, 1.412, 7.117], [5.093, 1.28, 12.837], [4.428, 0.15, 10.578], [8.237, 4.099, 6.413], [4.528, 6.225, 8.788], [7.74, 5.757, 15.176], [8.641, 9.618, 8.274], [7.549, 8.554, 5.422], [4.423, 2.812, 13.194], [5.59, 3.873, 12.999], [0.167, 6.698, 8.808], [8.772, 8.165, 7.572], [3.753, 8.69, 9.249], [3.094, 10.106, 9.677], [9.89, 0.076, 7.995], [1.206, 2.608, 10.369], [2.979, 8.784, 15.308], [0.75, 8.021, 8.012], [7.622, 7.297, 14.734], [0.981, 10.041, 12.133], [2.434, 0.303, 8.307], [8.661, 10.571, 11.014], [9.185, 7.884, 14.51], [2.192, 3.672, 11.136], [3.246, 4.324, 10.11], [5.025, 7.752, 8.832], [9.002, 6.321, 5.603], [6.152, 2.069, 10.535], [10.246, 2.674, 8.145], [5.682, 0.812, 11.418], [6.013, 2.256, 8.979], [7.15, 0.104, 11.701], [3.163, 4.462, 7.384], [10.168, 2.712, 9.821], [1.233, 4.84, 11.736], [1.127, 0.852, 13.03], [3.552, 1.296, 6.063], [1.809, 5.321, 7.082], [9.834, 9.879, 11.903], [9.44, 5.14, 6.632], [1.423, 5.681, 8.635], [2.34, 0.419, 6.698], [10.248, 5.364, 11.305], [8.935, 7.883, 5.963], [7.305, 10.165, 7.549], [1.861, 10.029, 10.745], [5.147, 3.584, 17.223], [4.047, 4.688, 8.776], [1.264, 8.144, 6.462], [5.156, 1.198, 8.082], [0.493, 4.634, 6.362], [6.003, 7.835, 10.082], [2.618, 8.143, 13.809], [9.236, 1.504, 10.458], [9.471, 5.82, 8.109], [0.996, 1.225, 6.292], [10.416, 8.448, 5.559], [9.356, 5.861, 12.503], [2.024, 6.709, 6.216], [6.22, 2.295, 5.954], [6.49, 9.203, 6.501], [7.465, 2.416, 8.27], [5.609, 8.139, 7.356], [10.367, 6.764, 10.377], [2.268, 9.375, 6.175], [3.087, 2.966, 12.264], [5.518, 10.246, 5.766], [3.382, 5.472, 23.237], [9.69, 3.146, 14.186], [5.867, 10.72, 21.47], [7.342, 3.721, 22.857], [8.772, 7.078, 19.066], [4.746, 2.102, 19.659], [-0.628, 3.323, 17.374], [0.617, 3.717, 21.471], [3.384, 8.969, 23.234], [5.864, 3.722, 21.474], [8.589, 3.729, 21.269], [3.385, 1.97, 23.234], [2.638, 4.869, 16.368], [4.752, 5.472, 21.764], [3.342, 10.723, 21.277], [4.012, 2.623, 14.722], [9.595, 4.141, 10.38], [0.617, 7.217, 21.473], [0.942, 1.965, 23.284], [8.637, 1.973, 23.223], [3.884, 0.878, 16.943], [-0.497, 5.468, 21.756], [7.399, 2.471, 18.995], [6.196, 8.972, 23.285], [0.941, 5.465, 23.286], [1.356, 1.843, 16.004], [4.788, 7.132, 17.012], [-0.576, 1.97, 19.636], [5.773, 3.774, 19.034], [-0.494, 8.967, 21.754], [3.338, 7.223, 21.279], [4.865, 5.526, 19.608], [7.132, 8.132, 19.002], [3.861, 8.473, 12.877], [3.311, 2.963, 16.592], [0.529, 9.635, 16.163], [4.12, 0.389, 18.825], [-0.493, 1.967, 21.753], [6.197, 1.97, 23.284], [4.404, 8.93, 19.553], [1.251, 8.69, 13.01], [7.839, 0.498, 19.186], [-0.012, 1.503, 14.561], [0.942, 8.969, 23.285], [2.27, 2.791, 18.344], [5.866, 7.22, 21.475], [0.619, 10.718, 21.468], [0.706, 1.797, 18.003], [1.806, 10.534, 18.489], [1.996, 7.428, 17.975], [8.635, 5.473, 23.23], [9.012, 3.801, 19.066], [8.637, 8.969, 23.225], [7.343, 7.219, 22.858], [3.337, 3.726, 21.279], [8.59, 7.222, 21.269], [6.195, 5.47, 23.287], [2.087, 3.716, 22.863], [7.343, 10.719, 22.855], [4.754, 1.97, 21.763], [8.593, 10.721, 21.269], [2.089, 10.717, 22.86], [-0.508, 8.691, 19.664], [2.988, 6.8, 16.341], [7.212, 8.409, 15.916], [5.366, 7.358, 18.867], [2.089, 7.217, 22.863], [4.755, 8.971, 21.762], [9.024, 9.343, 15.988], [8.8, 0.513, 14.918], [-0.496, 5.502, 19.625], [0.692, 8.927, 18.045], [9.611, 7.659, 17.35], [9.117, 10.525, 17.781], [2.327, 10.464, 16.118], [9.826, 7.82, 12.784], [7.482, 5.161, 18.745], [2.266, 6.65, 14.352], [6.121, 10.625, 18.437], [-0.084, 5.381, 15.113], [4.771, 8.515, 11.33], [6.727, 5.842, 11.732], [6.675, 7.614, 13.48], [5.336, 9.723, 14.811], [2.069, 6.736, 19.857], [7.102, 3.384, 15.222]]}, "run_times": ["melt and quench of 2 cells with the learned potential PET-MAD, 64 runs (158 atoms): 1,966 to 4,964 s each on 4 vCPUs (AMD EPYC, Intel Xeon).", "r²SCAN relaxation, 126 runs (158 atoms): 101 to 1,729 s each on 16 vCPUs (AMD EPYC, Intel Xeon).", "HSE06 single point, 4 runs (158 atoms): 410 to 620 s each on 16 vCPUs (AMD EPYC)."]}